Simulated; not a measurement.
{"formula": "WO3", "space_group": "P2_1/c", "property": "point defect", "of": {"defect": "F on O's site", "site": ["O", "4e", 0.0229, 0.2406, 0.7353]}, "method": {"name": "HSE06 supercell at one k-point, with the atoms relaxed from where r²SCAN left them after a search in PBEsol, and corrected for its size, with r²SCAN's changes of energy in a larger supercell of 128 atoms", "program": "VASP 6.6.1, with our DFT code for the band gap and the permittivities, and pydefect 0.10.1 for the correction", "known_error": "Twenty donors' levels were 0.13 eV from measured ones on average, but the eight deeper than 0.1 eV were 0.3 off and the worst 1.2; those tests had no larger supercell and no relaxation in the hybrid."}, "notes": ["Only the nearest neighbours are listed, so longer bonds may be left out. An element's sites are numbered in the order in which the structure lists them.", "In such a compound of W, HSE06's gap may be too wide as well as too narrow, and the levels' depths err with it.", "The remaining notes are on the crystal's structure and ground state.", "The gap in r²SCAN is typically 20 to 30% too narrow, by our tests."], "caution": "Some of these results are doubtful; see the notes after them.", "structure": {"cell": {"a": 7.341, "b": 7.554, "c": 10.603, "beta": 133.12}, "sites": [["W", "4e", 0.0331, 0.0301, 0.2807], ["W", "4e", 0.4688, 0.5255, 0.7168], ["O", "4e", 0.0229, 0.2406, 0.7353], ["O", "4e", 0.2134, 0.0106, 0.9951], ["O", "4e", 0.2238, 0.0355, 0.5055], ["O", "4e", 0.2787, 0.5339, 0.2787], ["O", "4e", 0.2801, 0.5336, 0.7807], ["O", "4e", 0.5026, 0.7405, 0.2206]], "relaxed_in": "r²SCAN", "starting_structure": "a measured one from the Crystallography Open Database"}, "values": {"host_band_gap_eV": 2.9, "stable_charges": [1, 0], "transition_levels": [{"charges": "+1/0", "above_valence_band_eV": null, "below_conduction_band_eV": null}]}, "ground_state": {"method": "r²SCAN", "program": "our DFT code", "energy_above_hull_meV_per_atom": 0, "magnetic_order": "none"}, "notes_on_the_results": {"notes": ["Charges from +1 to −1 were calculated, in a supercell of 64 atoms whose images lie 10.5 Å apart. There, at one mean-value k-point, away from Γ, VASP relaxed 26 defect structures with PBEsol, and then, with r²SCAN, the best at each charge that the defect held. A relaxation stops, often at its first step in the second functional, once it is predicted to gain under 4 meV more in the first or 8 meV in the second, and that gain is counted. One that runs out of steps may have up to 50 meV left. The size correction (after Kumagai and Oba) uses a static permittivity of 11 to over 200 by axis. Each of three sites of O had its own search through the charges. The numbers here are for the site O1, on which the defect costs least in r²SCAN, to within 0.05 eV, at a charge of +1. Of the six sites that O has, only three were calculated.", "VASP then relaxed the perfect cell and three of the defect's structures in HSE06, on the same lattice. The perfect cell's atoms moved by up to 0.06 Å, which gained 0.17 eV, and the defect's structures were given the same moves beforehand. The valence-band top is the perfect cell's highest level, moved by r²SCAN's step from its k-point to the true top, and the gap of 2.9 eV is HSE06's by our DFT code. These values leave out spin–orbit coupling, which narrows the ground state's gap by 0.08 eV.", "A carrier is widely spread in the hybrid. In so small a cell its exchange with itself and the size correction then make its level too deep, so that isn't settled.", "With r²SCAN, VASP also relaxed the states that are stable or nearly so in a larger supercell, of 128 atoms whose images lie 13.0 Å apart, and corrected them likewise. That changed their energies by +0.08 eV at +1. HSE06 wasn't run in that cell, and its energies at those charges are given the same changes.", "As the Fermi level rises through the gap, the defect's charge goes from +1 to 0. (+1/0) isn't settled, and came out 2.70 eV above the valence-band top and 0.20 eV below the conduction-band bottom. No negative state was found to be stable in the gap (though the crossing (0/−1) lies only 0.02 eV inside the conduction band).", "Counting from the valence-band top, the study from r²SCAN's energies, in the same gap, has (+1/0) shallow, under 0.01 eV from the conduction-band bottom by a hydrogen-like model.", "At a charge of +1, it has 2 W at 2.06 to 2.09 Å, where O had 2 W at 1.77 to 2.07 Å. At a charge of 0, with one unpaired electron and 77% of the atoms' spin on seven W, it has 2 W at 2.04 to 2.12 Å, where O had 2 W at 1.77 to 2.07 Å.", "The defect's own relaxation in HSE06 gained 0.02 eV at +1, 0.03 eV at 0 and 0.06 eV at −1. At a charge of 0 a carrier has a wide orbital, which in so small a cell gains up to 0.15 eV too much by exchange with itself, so it may be bound that much less.", "The following capture's numbers are only for information, and aren't settled, since its level isn't. At a charge of 0 the defect can capture a hole from the valence-band top, which frees 2.70 eV. The atoms then move, by 1.9 amu^½ Å in mass-weighted distance, and give 0.35 eV to phonons, so the emission peaks at 2.35 eV. Of that relaxation, 0.17 eV is the correction for the cell's size, mostly for the ions' polarisation beyond it. The motion and its forces are only those within the cell. By the forces that set off that motion, the phonons' mean energy is 63 meV, and so the Huang–Rhys factor is 5.6. That makes the band 0.35 eV wide at half its height in the cold, and 0.38 eV at 300 K. The two states' parabolas cross 4.0 eV up, which is the classical barrier to capture without light. Any error in HSE06's gap passes into these energies.", "The levels on the other sites are only for information, and are from r²SCAN's energies in the first supercell, counted from HSE06's valence-band top. On O3 it costs 0.05 eV more in mid-gap, and has (+1/0) shallow, under 0.01 eV from the conduction-band bottom by a hydrogen-like model. On O5 it costs 0.16 eV more in mid-gap, and has (+1/0) shallow, under 0.01 eV from the conduction-band bottom by a hydrogen-like model."]}, "run_times": {"this_property": ["Our DFT code, HSE06 single point with band energies (32 atoms, 3×3×3 k-mesh, bands at 6 k-points): 4.5 min on 16 vCPUs (AMD EPYC).", "Our DFT code, r²SCAN single point with band energies (32 atoms, 54 k-points, bands at 4 k-points): 7 s on 16 vCPUs (AMD EPYC).", "Our DFT code, r²SCAN DFPT Γ-point phonons, permittivity and Born charges with their ground state (32 atoms, 36 k-points, 36-point k-mesh for the density and further k-points of its own for the field's response): 10 s on one H100 GPU.", "Our DFT code, r²SCAN DFPT Γ-point phonons with their ground state (32 atoms, 128 k-points): 2.9 min on 16 vCPUs (AMD EPYC).", "pydefect, finite-size charge corrections, 33 runs: 2 to 4 s each on 4 vCPUs (AMD EPYC), summing to 79 s.", "Its runs, timed or not, include those on the perfect crystal, and the semilocal search for the defect's structures."]}}